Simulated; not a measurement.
{"capacitor": "A film of polar (Pca2₁) Hf₀.₅Zr₀.₅O₂ (001), 8 cation planes thick, at the polar bulk's lattice, between Nb-ended NbN(111) electrodes", "model": "It's a periodic stack at 0 K, which starts as one domain with abrupt, coherent interfaces, though the search may move their outermost anions. One slab of the electrode joins the film's top to the next image's bottom, which shorts the capacitor. The cell's area is 79.2 Å², each plane has 6 of the film's cations, and the electrodes are strained onto it. The alloy is one ordered arrangement, with the same composition in every layer, so its gap can differ from a random alloy's. Unless a change is named, the film starts stoichiometric, with each face ending in half of a plane of O, one for each outermost cation. Polarisation is counted from the cubic fluorite's, with every O kept between its two planes of cations.", "method": "Plane-wave PAW DFT in VASP 6.6.1 at 520 eV, with 2 irreducible k-points, Gaussian smearing of 0.15 eV and no spin. For each face the learned potential PET-MAD proposed structures, from a basin-hopping search of the registry and the outermost atoms' places, at one orientation of the electrode. Where it found several low ones, they were ranked by three DFT steps each, in a film of 6 cation planes whose middle was held as in the bulk. The whole stack's atoms and its third cell vector were then relaxed in r²SCAN+rVV10, with PET-MAD proposing the steps. Every other method is a single point on that structure. A barrier is the distance from the Fermi level to the film's band edge, extrapolated to its outermost cations along the straight line of the electrostatic potential at its middle's atoms, whose slope is the field. In a polar (001) fluorite that line is fitted with a tail from each face, which falls to 31% a plane, so its field is the one that the middle would have without the faces' distortions. r²SCAN+rVV10's edges are those of a crystal that repeats the film's middle, on a Γ-centred mesh and without spin–orbit coupling. Each other method's edges are those, moved by its difference from r²SCAN+rVV10 in the bulk. r²SCAN+rVV10, PBEsol, LDA and RPBE, whose gaps are too small, are each self-consistent in the whole stack, as is TASK, whose gap is wider. The values with HSE06's edges keep r²SCAN+rVV10's potential and Fermi level in the stack. The polarisation is the Berry phase of the crystal that repeats the middle, and the displacement field adds the electrons' response to the film's field, by PBEsol's optical permittivity. A layer's offset is null where it lacks a fifth or more of the bulk's anions. A contact is a pair within 1.2 times the sum of its covalent radii, and isn't a bond where anions lie between two metals.", "known_errors": "These ideal interfaces miss our marks against measured ones, which are rough, oxidised and full of defects. Our 52 barriers with HSE06's edges are a mean of 0.6 eV (28%) off, counting three that we couldn't calculate as wholly wrong, and their changes between electrodes 0.47 eV (94%), with 71% of signs right. In GaN the Fermi level always came out too near the valence band, by up to 1.2 eV. In our own tests, HSE06 in the whole stack differed from its edges alone by a mean of 0.15 eV, and by up to 0.7 (25%). An electrode twice as thick moved two stacks' barriers by up to 0.07 eV (3%), and Quantum ESPRESSO matched VASP's PBEsol barriers to a mean of 0.01 eV (under 1%). The barriers' changes on switching also miss our mark. Eight are a mean of 0.7 eV (130%) from measured ones, which is worse than guessing no change. SrRuO₃'s screening length on BaTiO₃ is 2.1 and 3.4 times two measured ones. An electrode twice as thick moved two stacks' changes by 0.05 eV (14 and 10%). Faces of nearly the same energy can have very different barriers, and the search can miss a lower one. Between HfO₂, Hf₀.₅Zr₀.₅O₂ and ZrO₂ on one electrode, beyond the usual shift between those films, 30% of the barriers differed by over 0.25 eV (14% of their mean), and the worst by 2.5 eV, which can reverse the change on switching. So such a difference may come from the face that was found, and not from the film or electrode.", "numerical_checks": "The relaxation took 13 DFT points, and left a largest force of 0.023 eV/Å. With the faces' tails fitted, r²SCAN+rVV10's voltage across the film, as the top's barrier less the bottom's, is -0.59 V, where a plain line gives -0.65. A single point with spin ended with moments of up to 0.16 µB, on Nb, and an energy 0.024 eV a cell lower. A finer k-mesh moves PBEsol's barriers by up to 0.009 eV (0.2% of its gap), and the voltage across the film from -0.429 to -0.423 V (by 2%). Spin moves r²SCAN+rVV10's barriers by up to 0.037 eV (0.8% of its gap), and the voltage across the film from -0.588 to -0.543 V (by 8%).", "doubts": ["Some of these results are doubtful; see the notes after them."], "the_film's_bulk": {"lattice": "stress-free", "atoms_in_its_cell": 12, "that_cell's_r²SCAN+rVV10_edges_A": [5.245, 5.035, 5.057], "angles_deg": [90.0, 90.0, 90.0], "gaps_eV": {"r²SCAN+rVV10": 4.59, "PBEsol": 4.03, "LDA": 3.97, "RPBE": 4.14, "TASK": 5.33, "HSE06": 5.75}, "the_polar_phase's_r²SCAN+rVV10_polarisation_across_the_film_uC_per_cm2": 54.7, "its_PBEsol_optical_permittivity": 5.22}, "the_electrodes": {"crystal": "rock-salt NbN", "face": "Nb-ended NbN(111)", "r²SCAN+rVV10_bulk_a_b_c_A": [4.403, 4.403, 4.403], "principal_strains_to_fit_the_film_percent": [-2.7, -3.0], "atomic_planes": 7, "atoms_in_its_first_plane": {"Nb": 10}}, "on_switching": {"about": "The downward state is the upward one inverted. Each polarity has its own lowest interfaces, so these include any change in their bonding or registry, which a real electrode may not follow. The effective screening length is ε₀ times the barrier's change over the displacement field's, and is negative where that bonding outweighs the imperfect screening.", "either_electrode": {"electron_barrier_with_the_polarisation_pointing_away_less_towards_it_eV": {"r²SCAN+rVV10": 0.59, "PBEsol": 0.43, "LDA": 0.41, "RPBE": 0.49, "TASK": 0.73, "the_methods_agree_in_sign": "yes", "PBEsol_on_a_finer_k-mesh": 0.42, "r²SCAN+rVV10_with_spin": 0.54}, "r²SCAN+rVV10_effective_screening_length_A": 0.056}}, "polarised_upwards": {"outcome": "It stays polar, with 88% of the bulk's polarisation across its middle.", "between_the_outermost_cation_planes_A": 17.58, "barriers_at_the_bottom_and_top_eV": {"HSE06's edges on r²SCAN+rVV10's line-up": {"for_electrons": [1.37, 0.78], "for_holes": [4.38, 4.97]}, "r²SCAN+rVV10": {"for_electrons": [0.95, 0.36], "for_holes": [3.65, 4.24]}, "PBEsol": {"for_electrons": [0.76, 0.34], "for_holes": [3.26, 3.69]}, "LDA": {"for_electrons": [0.74, 0.33], "for_holes": [3.24, 3.65]}, "RPBE": {"for_electrons": [0.82, 0.33], "for_holes": [3.32, 3.81]}, "TASK": {"for_electrons": [1.18, 0.44], "for_holes": [4.15, 4.88]}, "PBEsol_on_a_finer_k-mesh": {"for_electrons": [0.77, 0.34], "for_holes": [3.26, 3.68]}, "r²SCAN+rVV10_with_spin": {"for_electrons": [0.91, 0.37], "for_holes": [3.68, 4.23]}}, "upward_field_in_the_film_MV_per_cm": {"r²SCAN+rVV10": -3.3, "PBEsol": -2.4, "LDA": -2.3, "RPBE": -2.8, "TASK": -4.2}, "r²SCAN+rVV10_in_the_middle": {"upward_polarisation_of_its_structure_at_no_field_uC_per_cm2": 48.2, "upward_displacement_field_uC_per_cm2": 46.7, "strain_across_the_film_percent": 0.1}, "r²SCAN+rVV10_cation_planes_from_the_bottom": {"height_A": [0.0, 2.49, 5.03, 7.56, 10.09, 12.63, 15.18, 17.58], "cations'_offset_above_their_layer's_anions_A": [null, 0.24, 0.26, 0.26, 0.26, 0.26, 0.24, null], "that_offset_in_the_bulk_A": [0.29, 0.29, 0.29, 0.29, 0.29, 0.29, 0.29, 0.29], "states_at_the_Fermi_level_per_eV_and_cation": [0.21, 0.015, 0.0016, 0.00032, 0.0012, 0.014, 0.04, 0.16], "nearest_phase_of_each_pair_of_neighbouring_layers": ["polar upwards", "polar upwards", "polar upwards", "polar upwards", "polar upwards", "polar upwards", "polar upwards, but distorted"], "cations'_mean_Bader_charge_e": [2.28, 2.66, 2.67, 2.67, 2.67, 2.66, 2.64, 2.13]}, "r²SCAN+rVV10_interfaces": {"bottom": {"outermost_cations_to_the_electrode's_first_plane_A": 2.82, "that_plane's_buckling_A": 0.31, "outermost_non-metals'_heights_beyond_those_cations_A": {"O": [1.44, 1.47, 1.54, 1.54, 1.59, 1.59]}, "contacts_from_the_film_to_the_electrode": [{"pair": "O–Nb", "per_nm2": 22.7, "shortest_and_mean_A": [2.14, 2.19]}, {"pair": "Zr–Nb", "per_nm2": 12.6, "shortest_and_mean_A": [2.87, 3.44]}, {"pair": "Hf–Nb", "per_nm2": 11.4, "shortest_and_mean_A": [3.01, 3.41]}], "Bader_charge_of_the_electrode's_nearer_half_e_per_nm2": 4.86, "outermost_non-metals'_mean_Bader_charges_e": {"O": -1.34}, "search": "PET-MAD relaxed 192 structures, and DFT tried 4. In J/m² over the chosen one they had 0.13, 0.10, 0.00, 0.03 in r²SCAN+rVV10, roughly, and -0.10, -0.07, 0.00, 0.07 on PET-MAD."}, "top": {"outermost_cations_to_the_electrode's_first_plane_A": 2.65, "that_plane's_buckling_A": 0.37, "outermost_non-metals'_heights_beyond_those_cations_A": {"O": [0.49, 0.95, 1.15, 1.29, 1.38, 1.4]}, "contacts_from_the_film_to_the_electrode": [{"pair": "O–Nb", "per_nm2": 18.9, "shortest_and_mean_A": [2.13, 2.22]}, {"pair": "Zr–N", "per_nm2": 1.3, "shortest_and_mean_A": [2.15, 2.15]}, {"pair": "Hf–N", "per_nm2": 1.3, "shortest_and_mean_A": [2.35, 2.35]}, {"pair": "Hf–Nb", "per_nm2": 12.6, "shortest_and_mean_A": [2.9, 3.4]}, {"pair": "Zr–Nb", "per_nm2": 12.6, "shortest_and_mean_A": [2.95, 3.22]}], "the_film_is_reconstructed_here": "Its atoms under the outermost cations lie up to 0.9 Å from the bulk's sites.", "Bader_charge_of_the_electrode's_nearer_half_e_per_nm2": 2.72, "outermost_non-metals'_mean_Bader_charges_e": {"O": -1.34}, "search": "PET-MAD relaxed 192 structures, and DFT tried 4. In J/m² over the chosen one they had 0.01, 0.10, 0.00, 0.02 in r²SCAN+rVV10, roughly, and -0.03, -0.01, 0.00, 0.43 on PET-MAD."}}, "r²SCAN+rVV10_structure": {"formula": "O96Hf24Zr24Nb40N30", "cell_A": [[5.245, 0.0, 0.0], [0.005, 15.105, 0.0], [-1.906, -3.387, 31.104]], "only_these_atoms_are_printed": "those from 0.7 Å inside the outermost cations' planes to 3.7 Å outside", "atoms_x_y_z_A": "Nb 3.18 8.24 -2.93; Nb 0.57 9.72 -2.92; Nb 0.53 6.76 -2.90; Nb 0.55 3.74 -2.86; Nb 3.12 5.27 -2.86; Nb 3.21 2.29 -2.84; Nb 0.60 0.75 -2.82; Nb 3.16 11.21 -2.79; Nb 0.58 12.73 -2.68; Nb 3.18 14.31 -2.63; O 1.45 8.22 -1.59; O 4.09 9.64 -1.59; O 1.31 5.28 -1.54; O 3.97 6.79 -1.54; O 4.01 3.88 -1.47; O 1.40 11.07 -1.44; Zr 2.52 12.66 -0.06; Zr 2.51 2.40 -0.05; Hf 5.11 14.99 -0.03; Hf 5.14 4.95 0.02; Zr 2.58 7.53 0.06; Hf 5.23 10.14 0.07; Hf 4.91 2.38 17.38; Hf 0.03 12.46 17.51; Zr 2.33 5.42 17.56; Hf 4.83 7.72 17.66; Zr 2.20 9.68 17.70; Zr 2.33 0.01 17.71; O 0.45 5.95 18.08; O 4.12 0.80 18.54; O 1.34 1.84 18.73; O 1.26 11.17 18.87; O 4.09 3.41 18.96; O 3.84 12.45 18.99; N 1.17 13.87 19.01; Nb 3.03 7.85 20.04; Nb 0.35 9.42 20.07; Nb 3.11 1.88 20.17; Nb 0.47 6.32 20.17; Nb 0.39 0.39 20.24; Nb 0.55 3.35 20.25; Nb 3.15 4.80 20.32; Nb 2.95 10.96 20.33; Nb 0.32 12.45 20.39; Nb 2.90 13.90 20.42"}}, "notes_on_the_results": {"doubts": ["In this stack, the bottom electrode's plane 1, counted from the film, slid over the next by 1.7 Å, out of its crystal's stacking.", "In this stack, the top electrode's plane 2, counted from the film, rearranged, with atoms 0.8 Å (rms) from its crystal's sites.", "In this stack, in PBEsol, LDA and RPBE a band edge at a face is within 0.3 eV of the Fermi level or past it, which may pin those methods there.", "In this stack, the top face's electron barrier hardly rises from PBEsol to r²SCAN+rVV10, though the gap does, so electrons in the film probably pin it, and its value with HSE06's edges may be too high."]}, "run_times": ["r²SCAN+rVV10 relaxation of the film's bulk crystal in VASP (12 atoms): 974 s on 32 vCPUs (AMD EPYC).", "r²SCAN+rVV10, PBEsol, LDA, RPBE, TASK band edges of the film's bulk crystal in VASP (12 atoms): 110 s on 32 vCPUs (AMD EPYC).", "HSE06 band edges of the film's bulk crystal in VASP (12 atoms): 2,856 s on 32 vCPUs (AMD EPYC).", "r²SCAN+rVV10 Berry phases and PBEsol optical permittivity of the film's bulk crystal in VASP (12 atoms): 1,084 s on 32 vCPUs (AMD EPYC).", "r²SCAN+rVV10 relaxation of an electrode's bulk crystal in VASP (8 atoms): 891 s on 16 vCPUs (AMD EPYC).", "search for an interface's structure with the learned potential PET-MAD, 2 runs (142 atoms): 583 to 966 s each on 32 vCPUs (AMD EPYC).", "first relaxation of a capacitor with the learned potential PET-MAD, 8 runs (178 to 214 atoms): 17 to 33 s each on 8 vCPUs (AMD EPYC).", "r²SCAN+rVV10 relaxation of a capacitor in VASP, with steps from PET-MAD, 9 runs (178 to 214 atoms): 2,335 to 12,118 s each on 32 vCPUs (AMD EPYC, Intel Xeon).", "r²SCAN+rVV10 single point of a capacitor in VASP, with Bader charges by critic2 (214 atoms): 1,160 s on 32 vCPUs (Intel Xeon).", "PBEsol, LDA, RPBE single points of a capacitor in VASP (214 atoms): 1,907 s on 32 vCPUs (AMD EPYC).", "PBEsol single point of a capacitor in VASP (214 atoms): 1,715 s on 32 vCPUs (AMD EPYC).", "r²SCAN+rVV10 single point of a capacitor with spin in VASP (214 atoms): 3,090 s on 32 vCPUs (Intel Xeon).", "TASK single point of a capacitor in VASP (214 atoms): 1,406 s on 32 vCPUs (AMD EPYC).", "r²SCAN+rVV10 band edges and Berry phase of a crystal that repeats the film's middle in VASP (12 atoms): 94 s on 32 vCPUs (Intel Xeon)."]}